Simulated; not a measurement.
{"material": "amorphous SiO₂/largely crystalline HfO₂ with an oxide layer of 75% La and 25% Ba", "family": "dipole layers between amorphous silica and largely crystalline hafnia", "design": {"dopant": "La", "codopant": "Ba", "share": 25}, "added_cations_1e14_per_cm2": {"Ba": 1.81, "La": 5.44}, "method": "Learned potentials made this structure. NEP89 quenched the two films, and PET-MAD relaxed them, and then, with every mass set to 25 u, melted the middle of the stack at 5000 K, held it at 3200 K for 4.5 ps, cooled it to 1400 K in 9 ps and then to 100 K, and relaxed it. r²SCAN at 500 eV (PAW, Γ point, dipole correction) then relaxed it for up to 12 steps, towards 0.12 eV/Å. Atoms tagged 0 stayed where the potentials put them, and those tagged 2 moved as one body. The undoped stacks' and crystalline oxides' values were calculated beforehand in the DFT code, with the same PAW files. A threshold shift is the vacuum step of a blank, which is the same stack with a layer of HfO₂, less this stack's.", "check_against_measurements": "This method missed its check: for six elements, differences between mean shifts were 0.32 V off, where 0.25 was allowed and predicting no change gives 0.44. That supports a large change's direction, and not its size. The other quantities are unchecked. No measured shift was compared for Ba.", "limits": "There is no silicon channel, gate metal or fixed charge, and the layer was put at the interface by hand. The potentials have no explicit long-range electrostatics. PET-MAD's energies favour large dipoles more than r²SCAN's do, so it probably exaggerates differences between layers. The slab's free faces can set its gap. The melt's height is fixed by an assumed volume for each oxide, which the added thickness mostly repeats.", "note": "This is one small glass. Its step scatters from glass to glass by 0.6 to 1.2 V, depending on the layer, so only the mean of many is a prediction. A state's shares are as the DFT code divides it among the atoms, and another division would give other shares.", "zero_of_the_shifts": "The blank only adds HfO₂ to HfO₂, which should shift nothing, yet its vacuum step lies 0.26 ± 0.05 V from that of the stack with no layer, for an unknown cause. So the zero of these shifts is unsure by about that much, and those from the blank were mostly more negative than the measured ones.", "threshold_shift_of_all_cells_V": {"mean": -0.888, "standard_error": 0.074, "cells": 128, "mean_from_the_stack_with_no_layer": -0.624}, "r2SCAN": {"vacuum_step_hafnia_less_silica_eV": -0.98, "slab_gap_eV": 3.848, "highest_filled_state_shares": {"O": 0.94, "Si": 0.02, "Hf": 0.0, "La": 0.03, "Ba": 0.0}, "lowest_empty_state_shares": {"O": 0.39, "Si": 0.0, "Hf": 0.61, "La": 0.0, "Ba": 0.0}, "threshold_shift_V": -0.579, "largest_force_left_eV_per_angstrom": 0.899, "dopants": {"Ba": {"effective_coordination_number": 5.65, "oxygen_bond_angstrom": 2.766, "share_of_its_oxygens_on_Si": 0.42, "share_of_its_oxygens_on_Hf": 0.67}, "La": {"effective_coordination_number": 4.3, "oxygen_bond_angstrom": 2.326, "share_of_its_oxygens_on_Si": 0.48, "share_of_its_oxygens_on_Hf": 0.48}}, "Si_O_Si_bridges": 42, "oxygens_on_one_Si": 12, "O_O_bonds": 0}, "structure_from_the_learned_potentials": {"cell_angstrom": [10.5, 10.5, 30.0], "elements": "O O Si O O O O Si Si O O Si O O O Si O O Si Si Si O O Si O O O Si O O Si Si O O O O O Si Si O O O Si Si O O Si O O Si O O O O O O O O O Si O Si Si O O O O Si Si O O Si O Hf O Hf O Hf Hf O O Hf Hf O O O O Hf O O O O O O O Hf O Hf O Hf O Hf O O Hf O O Hf O O O Hf O Hf O O O O O Hf O O O Hf O O O O Hf Hf O Hf Hf Hf O O O Hf O O O O O Hf O La O O O La O Ba Ba La O O O O La La La O O", "tags": "0111010001010011100100100000110011000100101011101110101000011010111101111122111211212222112221121111121221112222222211111211121212211212222112221111111111111111111", "positions_angstrom": [[2.293, 9.936, 7.372], [7.259, 3.435, 12.338], [1.513, 4.449, 12.32], [9.57, 7.077, 12.661], [10.026, 10.475, 7.577], [7.44, 8.694, 12.855], [7.614, 9.796, 6.268], [3.198, 8.731, 6.778], [0.568, 2.601, 8.845], [3.992, 1.617, 12.745], [9.346, 1.275, 5.48], [3.871, 1.17, 11.193], [1.461, 1.271, 8.853], [9.196, 4.045, 5.612], [1.82, 3.096, 13.126], [6.941, 5.946, 9.91], [7.755, 0.518, 10.322], [6.15, 9.936, 8.424], [1.002, 10.329, 8.272], [7.386, 9.438, 14.324], [3.392, 6.002, 7.654], [3.493, 7.612, 7.931], [5.077, 4.649, 13.444], [0.441, 7.893, 5.977], [5.853, 1.203, 6.462], [0.282, 7.858, 7.619], [1.754, 5.787, 7.72], [6.083, 5.442, 6.919], [7.527, 7.272, 10.694], [5.169, 0.347, 10.722], [0.398, 6.431, 8.429], [9.341, 2.633, 6.401], [5.819, 5.319, 10.927], [3.768, 2.532, 10.285], [2.081, 8.043, 5.706], [0.166, 2.857, 7.303], [4.703, 9.292, 6.296], [3.109, 3.906, 9.829], [6.062, 10.117, 6.808], [10.09, 9.16, 5.396], [2.12, 0.61, 14.438], [6.029, 2.026, 8.923], [0.288, 6.786, 13.729], [9.2, 10.286, 6.172], [0.893, 9.418, 9.595], [1.633, 3.703, 9.268], [2.826, 1.923, 13.838], [9.614, 5.577, 7.834], [7.262, 6.018, 13.043], [6.336, 4.728, 12.474], [9.811, 3.056, 9.762], [6.267, 6.156, 8.362], [1.544, 5.916, 13.035], [4.55, 5.86, 6.453], [10.457, 4.292, 11.802], [10.116, 6.56, 5.466], [7.469, 5.895, 6.146], [5.995, 3.833, 6.923], [8.076, 2.392, 7.381], [6.349, 0.561, 9.621], [2.644, 0.165, 11.059], [9.087, 5.544, 6.257], [9.777, 4.618, 10.346], [3.85, 4.76, 8.624], [0.064, 0.378, 11.732], [1.519, 8.498, 11.859], [2.725, 4.765, 11.199], [1.176, 9.903, 11.162], [6.465, 2.39, 7.405], [8.235, 4.956, 10.046], [0.217, 5.979, 9.965], [7.973, 7.288, 12.304], [9.791, 3.082, 17.152], [8.185, 0.694, 20.407], [4.591, 0.644, 22.594], [8.083, 1.906, 24.173], [8.427, 10.047, 18.798], [0.854, 6.085, 20.495], [4.794, 6.298, 20.436], [6.329, 3.057, 24.602], [4.697, 5.041, 18.881], [4.46, 0.77, 20.376], [9.829, 4.492, 23.071], [9.868, 9.977, 20.985], [4.59, 5.894, 22.589], [9.836, 0.616, 24.547], [1.079, 0.65, 22.59], [4.585, 7.154, 24.17], [9.793, 4.728, 20.972], [3.476, 6.593, 15.843], [9.838, 8.307, 24.6], [8.086, 8.622, 22.787], [4.588, 8.621, 22.782], [6.307, 0.012, 20.859], [0.677, 5.036, 18.846], [4.584, 1.906, 24.173], [6.457, 3.836, 16.883], [2.734, 9.096, 18.778], [0.967, 10.273, 18.916], [6.375, 3.794, 18.847], [4.839, 2.506, 19.284], [1.08, 1.907, 24.172], [4.26, 7.964, 13.054], [1.08, 3.374, 22.781], [1.082, 7.157, 24.167], [2.881, 2.098, 20.785], [2.691, 4.036, 17.346], [9.8, 3.474, 19.071], [6.339, 0.616, 24.545], [4.582, 3.368, 22.778], [2.832, 5.864, 24.532], [9.836, 9.744, 23.074], [8.078, 5.9, 22.59], [2.831, 4.487, 23.068], [8.08, 3.373, 22.783], [1.074, 5.897, 22.587], [4.072, 0.03, 18.568], [2.765, 5.045, 20.785], [1.302, 7.647, 19.354], [9.989, 8.844, 19.198], [9.923, 7.846, 17.393], [2.833, 8.304, 24.598], [9.846, 1.994, 20.536], [3.058, 3.62, 19.282], [7.733, 2.306, 19.202], [6.333, 5.864, 24.546], [9.581, 7.285, 20.44], [6.333, 8.306, 24.604], [10.445, 9.059, 15.875], [6.338, 9.74, 23.076], [8.091, 0.649, 22.592], [1.141, 1.029, 20.507], [8.012, 6.035, 20.542], [6.331, 4.491, 23.073], [6.389, 4.664, 20.906], [9.83, 3.058, 24.6], [2.833, 0.615, 24.541], [8.084, 7.154, 24.174], [2.832, 3.056, 24.598], [3.891, 7.651, 19.432], [8.168, 4.982, 18.815], [1.085, 8.624, 22.776], [9.829, 5.866, 24.542], [2.836, 9.74, 23.073], [6.52, 7.251, 20.288], [3.313, 7.33, 11.403], [6.003, 9.327, 15.145], [10.209, 0.415, 16.234], [7.817, 0.481, 14.086], [3.678, 8.874, 14.93], [3.326, 2.671, 15.172], [7.774, 1.203, 16.645], [8.183, 5.983, 16.206], [4.511, 4.544, 15.658], [1.263, 2.491, 18.971], [2.015, 8.8, 16.873], [2.809, 9.993, 20.866], [0.965, 8.099, 14.42], [1.568, 6.261, 16.903], [1.332, 1.977, 16.599], [8.613, 1.52, 12.117], [8.579, 8.668, 15.194], [10.362, 5.887, 15.021]]}, "structure_after_r2SCAN": {"cell_angstrom": [10.5, 10.5, 30.0], "elements": "O O Si O O O O Si Si O O Si O O O Si O O Si Si Si O O Si O O O Si O O Si Si O O O O O Si Si O O O Si Si O O Si O O Si O O O O O O O O O Si O Si Si O O O O Si Si O O Si O Hf O Hf O Hf Hf O O Hf Hf O O O O Hf O O O O O O O Hf O Hf O Hf O Hf O O Hf O O Hf O O O Hf O Hf O O O O O Hf O O O Hf O O O O Hf Hf O Hf Hf Hf O O O Hf O O O O O Hf O La O O O La O Ba Ba La O O O O La La La O O", "tags": "0111010001010011100100100000110011000100101011101110101000011010111101111122111211212222112221121111121221112222222211111211121212211212222112221111111111111111111", "positions_angstrom": [[2.293, 9.936, 7.372], [7.163, 3.672, 12.462], [1.447, 4.636, 12.308], [9.674, 7.352, 12.546], [10.026, 10.475, 7.577], [7.537, 8.964, 12.65], [7.614, 9.796, 6.268], [3.198, 8.731, 6.778], [0.568, 2.601, 8.845], [3.927, 1.696, 12.833], [9.346, 1.275, 5.48], [3.829, 1.242, 11.26], [1.461, 1.271, 8.853], [9.196, 4.045, 5.612], [1.752, 3.272, 13.1], [7.01, 6.059, 9.858], [7.724, 0.558, 10.306], [6.15, 9.936, 8.424], [1.002, 10.329, 8.272], [7.625, 9.769, 14.098], [3.392, 6.002, 7.654], [3.493, 7.612, 7.931], [4.906, 5.214, 13.203], [0.441, 7.893, 5.977], [5.853, 1.203, 6.462], [0.282, 7.858, 7.619], [1.754, 5.787, 7.72], [6.083, 5.442, 6.919], [7.684, 7.392, 10.543], [5.104, 0.403, 10.736], [0.398, 6.431, 8.429], [9.341, 2.633, 6.401], [5.851, 5.557, 10.879], [3.772, 2.629, 10.377], [2.081, 8.043, 5.706], [0.166, 2.857, 7.303], [4.703, 9.292, 6.296], [3.081, 3.959, 9.853], [6.062, 10.117, 6.808], [10.09, 9.16, 5.396], [1.942, 0.814, 14.332], [6.029, 2.026, 8.923], [0.373, 7.179, 13.667], [9.2, 10.286, 6.172], [0.847, 9.464, 9.614], [1.63, 3.71, 9.255], [2.727, 2.145, 13.864], [9.614, 5.577, 7.834], [7.327, 6.307, 12.936], [6.333, 5.034, 12.446], [9.827, 3.082, 9.79], [6.267, 6.156, 8.362], [1.533, 6.064, 13.08], [4.55, 5.86, 6.453], [10.386, 4.419, 11.823], [10.116, 6.56, 5.466], [7.469, 5.895, 6.146], [5.995, 3.833, 6.923], [8.076, 2.392, 7.381], [6.3, 0.567, 9.636], [2.533, 0.337, 11.107], [9.087, 5.544, 6.257], [9.761, 4.671, 10.335], [3.85, 4.76, 8.624], [-0.004, 0.226, 11.876], [1.692, 8.454, 11.75], [2.642, 4.882, 11.163], [1.179, 9.88, 11.194], [6.465, 2.39, 7.405], [8.216, 4.966, 10.023], [0.193, 6.014, 9.959], [8.089, 7.536, 12.159], [9.525, 4.032, 17.058], [8.006, 1.873, 20.14], [4.381, 1.961, 22.34], [7.873, 3.223, 23.919], [8.282, 11.302, 18.47], [0.623, 7.367, 20.226], [4.573, 7.47, 20.167], [6.119, 4.374, 24.348], [4.477, 6.17, 18.641], [4.29, 1.978, 20.146], [9.619, 5.809, 22.817], [9.733, 11.211, 20.677], [4.38, 7.211, 22.335], [9.626, 1.933, 24.293], [0.869, 1.967, 22.336], [4.375, 8.471, 23.916], [9.559, 6.023, 20.732], [3.612, 7.292, 15.673], [9.628, 9.624, 24.346], [7.876, 9.939, 22.533], [4.378, 9.938, 22.528], [6.13, 1.204, 20.646], [0.479, 6.285, 18.594], [4.374, 3.223, 23.919], [6.277, 4.833, 16.652], [2.63, 10.272, 18.527], [0.868, 11.589, 18.505], [6.188, 4.959, 18.613], [4.656, 3.687, 19.084], [0.87, 3.224, 23.918], [4.488, 8.487, 13.025], [0.87, 4.691, 22.526], [0.872, 8.474, 23.913], [2.686, 3.307, 20.55], [2.516, 4.955, 17.101], [9.561, 4.678, 18.904], [6.129, 1.933, 24.291], [4.373, 4.685, 22.524], [2.622, 7.181, 24.278], [9.626, 11.061, 22.82], [7.868, 7.217, 22.336], [2.621, 5.804, 22.814], [7.87, 4.69, 22.528], [0.864, 7.214, 22.333], [4.003, 1.172, 18.365], [2.549, 6.288, 20.547], [1.163, 9.058, 19.388], [9.872, 10.097, 18.749], [10.131, 9.152, 17.02], [2.623, 9.621, 24.344], [9.625, 3.218, 20.35], [2.868, 4.792, 19.097], [7.521, 3.508, 19.039], [6.124, 7.182, 24.292], [9.312, 8.516, 19.904], [6.123, 9.623, 24.35], [10.866, 10.152, 15.306], [6.128, 11.057, 22.822], [7.881, 1.966, 22.338], [0.931, 2.226, 20.254], [7.778, 7.309, 20.272], [6.122, 5.808, 22.819], [6.169, 5.917, 20.656], [9.62, 4.375, 24.346], [2.623, 1.932, 24.286], [7.874, 8.471, 23.92], [2.622, 4.373, 24.344], [3.722, 8.744, 19.016], [7.936, 6.179, 18.568], [0.875, 9.941, 22.522], [9.619, 7.183, 24.288], [2.626, 11.057, 22.819], [6.257, 8.494, 20.086], [3.645, 7.344, 11.634], [6.522, 9.234, 15.176], [10.088, 1.423, 15.715], [7.546, 0.868, 13.864], [4.09, 9.391, 14.92], [3.224, 2.94, 15.17], [7.695, 2.244, 16.277], [8.091, 7.032, 15.963], [4.316, 5.11, 15.44], [1.013, 3.766, 18.853], [2.163, 9.764, 16.615], [2.616, 11.24, 20.62], [1.153, 8.455, 14.332], [1.543, 7.284, 16.656], [1.049, 2.966, 16.585], [8.609, 1.672, 11.979], [9.115, 9.363, 14.627], [10.368, 6.428, 15.019]]}, "run_times": ["melt and quench of 2 cells with the learned potential PET-MAD, 64 runs (163 atoms): 2,052 to 6,384 s each on 4 vCPUs (AMD EPYC, Intel Xeon).", "r²SCAN relaxation, 128 runs (163 atoms): 150 to 1,364 s each on 16 vCPUs (AMD EPYC, Intel Xeon).", "HSE06 single point, 4 runs (163 atoms): 572 to 714 s each on 16 vCPUs (AMD EPYC)."]}